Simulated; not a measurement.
{"formula": "Ag2MnGeS4", "space_group": "Pna2_1", "property": "altermagnetism and spin splitting", "method": {"name": "r²SCAN", "program": "dft", "known_error": "Its classing of a given order agreed with a second analysis for all 137 antiferromagnets in our tests, and r²SCAN overstated the largest splitting by 40% in the one metal that we set against photoemission (Yang et al., arXiv:2405.12575)."}, "notes": ["The remaining notes are on the crystal's structure and ground state.", "r²SCAN can choose the wrong magnetic order, or give one to a crystal that really has none."], "caution": "Some of these results are doubtful; see the notes after them.", "values": {"is_altermagnet": true, "largest_spin_moment_within_a_sphere_μB": 4.17, "wave_type": "d", "mean_splitting_in_the_top_1_eV_of_filled_states_eV": 0.016, "mean_splitting_in_the_bottom_1_eV_of_empty_states_eV": 0.012, "largest_splitting_in_those_filled_states_eV": 0.103, "is_clearly_below_other_sorts_of_order": false, "best_other_order_less_best_altermagnet_meV_per_magnetic_atom": -1.0}, "structure": {"cell": {"a": 13.54, "b": 7.969, "c": 6.56}, "sites": [["Ag", "4a", 0.0746, 0.2415, 0], ["Ag", "4a", 0.1601, 0.9904, 0.4867], ["Mn", "4a", 0.1613, 0.4852, 0.4991], ["Ge", "4a", 0.0901, 0.737, 0.0037], ["S", "4a", 0.0659, 0.2468, 0.6117], ["S", "4a", 0.0962, 0.7295, 0.6641], ["S", "4a", 0.1635, 0.5104, 0.1314], ["S", "4a", 0.1668, 0.9713, 0.1046]], "relaxed_in": "r²SCAN", "starting_structure": "a guess, made by putting other elements into another crystal's structure, and relaxing or resizing it with learned potentials"}, "ground_state": {"method": "r²SCAN", "program": "dft", "energy_above_hull_meV_per_atom": 0, "magnetic_order": "antiferromagnetic"}, "notes_on_the_results": {"notes": ["These values belong to the calculated collinear order, which may well not be the real one, and another order would have others. With no atom moved, an order that alternates from cell to cell lies 1 meV per Mn lower than the order that the search found.", "In the calculated order, spins are parallel out to 5.47 Å, and opposed in all of the Mn–Mn pairs at 5.69 Å and in none at 6.56 Å. The real crystal's pattern can be another.", "It is an altermagnet, of d-wave type. No translation or inversion takes one spin's atoms to the other's, but a glide reflection does. So the two spins' bands are split, with a sign that changes across two surfaces through Γ. Of the orders that were searched, the best that isn't an altermagnet lies within 0.5 meV per Mn of it, which is too close to rank. That compares the best order of each sort on the structure and k-points of the search's rougher runs, and so leaves out what each gains by relaxing. An order that alternates from cell to cell is no altermagnet. For each of the 7 distinct ways to double the cell, the one that is most like this order was also run, with no atom moved from this order's own relaxed structure. The lowest of those, which alternates across the (011) planes, lies 1 meV per Mn lower. The energy that is given for the best other order counts the lowest of the doubled cells too.", "The splittings leave out spin–orbit coupling, and are between each band and the same band of the other spin at its k-point. A mean splitting is over a mesh of 251 k-points that is skewed to keep off the planes where symmetry allows no splitting. The largest splitting found in the top 1 eV of the filled states is 0.10 eV, between −0.76 and −0.65 eV from the valence top, at a point near k = (0.31, 0.25, 0.3). Bands are paired in order of energy, which understates a splitting where they cross. Here k is in the reciprocal axes of the conventional cell.", "The remaining notes are on the crystal's structure and ground state.", "Without a U, the gap in r²SCAN of a compound with moments on an open d shell can be several times too narrow."]}, "run_times": {"this_property": ["r²SCAN single point with band energies (32 atoms, 60 k-points, bands at 125 k-points, spin-polarised): 4.0 min on 16 vCPUs (Intel Xeon).", "r²SCAN single point, 8 runs (spin-polarised): from 40 s (32 atoms, 32 k-points) to 2.1 min (64 atoms, 16 k-points) on 16 vCPUs (Intel Xeon), summing to 9.5 min.", "Together these used 3.6 vCPU-hours."]}}